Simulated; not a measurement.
{"formula": "Y2TeSeS", "space_group": "C2/m", "property": "spin–orbit splittings at the band edges", "method": {"name": "r²SCAN with spin–orbit coupling", "program": "dft", "known_error": "In our tests on 11 semiconductors with no atom heavier than tellurium, r²SCAN's split-off energies were typically 5% under the measured ones (in Carrier and Wei, arXiv:cond-mat/0403409), while its gaps are usually too narrow, and its spin splittings have had only one test against measurement (Sakano et al., arXiv:1205.3005)."}, "notes": ["The bands, and so the gap, were made self-consistent with spin–orbit coupling, with no atom moved.", "The crystal has an inversion, which with time reversal keeps every level twofold, so no band's spins are split.", "Coordinates of k are in the reciprocal axes of the conventional cell.", "The remaining notes are on the crystal's structure and ground state.", "The gap in r²SCAN+rVV10 is typically 20 to 30% too narrow, by our tests."], "structure": {"cell": {"a": 16.117, "b": 4.362, "c": 11.047, "beta": 132.15}, "sites": [["Y", "4i", 0.0977, 0, 0.3656], ["Y", "4i", 0.3254, 0, 0.9352], ["Te", "4i", 0.3113, 0, 0.3704], ["Se", "4i", 0.4349, 0, 0.8121], ["S", "4i", 0.1311, 0, 0.8759]], "relaxed_in": "r²SCAN+rVV10", "starting_structure": "a calculated one from the Alexandria database"}, "values": {"r²SCAN_gap_without_the_coupling_eV": 2.07, "r²SCAN_gap_with_the_coupling_eV": 2.05, "valence_top_at": "near k = (0.11, 0.01, −0.53)", "conduction_bottom_at": "zone-boundary point k = (1, 0, 0)", "valence_spin_splitting_meV": 0, "valence_spin_splitting_coefficient_α_eV_Å": 0, "conduction_spin_splitting_meV": 0, "conduction_spin_splitting_coefficient_α_eV_Å": 0}, "ground_state": {"method": "r²SCAN+rVV10", "program": "dft", "energy_above_hull_meV_per_atom": 108, "magnetic_order": "none"}, "notes_on_the_results": {"notes": ["Without the coupling, neither edge is a threefold level that lies clear of the other bands, so no split-off energy is given."]}, "run_times": {"this_property": ["r²SCAN single point, 2 runs (10 atoms): 10 s (40 k-points) and 20 s (160 k-points) on 4 vCPUs (AMD EPYC).", "r²SCAN single point with band energies, 3 runs (10 atoms, 40 k-points): from 11 s (bands at 10 k-points) to 24 s (bands at 60 k-points) on 4 vCPUs (AMD EPYC), summing to 52 s.", "r²SCAN+SOC single point with band energies (10 atoms, 40 k-points, with a search for the band edges over many further k-points): 21 s on 16 vCPUs (AMD EPYC).", "Together these used 11 vCPU-minutes."]}}